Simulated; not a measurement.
{"subject": "Diffusion of one Co adatom on Mo(110) under 3% of biaxial compression", "series": ["Adatoms on Mo(110) under 3% of biaxial compression, in which the adatom changes", "Co adatoms on Mo(110), under strain, in which the biaxial strain changes"], "substrate": "The cell has Mo₆₄ and one adatom, in 10.56 × 10.56 Å at 109°, and is 22.2 Å high. It was cut from the bcc crystal (a = 3.143 Å in r²SCAN+rVV10), with close-packed rows along x, and its lowest 32 atoms are held. The clean slab was relaxed in each semilocal method, also from one random shake, which found nothing lower by over 0.02 eV. No other reconstruction was tried, whatever the real face does.", "method": {"r²SCAN+rVV10": "Plane-wave PAW in the DFT code, with a cutoff of 510 eV (the middle of a smooth one), 3 × 3 k-points centred on Γ, Gaussian smearing of 0.15 eV extrapolated to zero, and a dipole correction. Spin is collinear, with a free moment. Each site and saddle is converged to 0.03 eV/Å on DFT's own forces, and each saddle's DFT curvature along its path is negative or nearly zero, unless a doubt says otherwise. Forces had an SCF tolerance of 1e-6 eV an atom, which is looser than the default. Each energy had the default, and the program's search for lower electronic states.", "PBEsol": "Converged in the same way at its own lattice constant (-0.4%), with a cutoff of 420 eV. Its points began at r²SCAN+rVV10's, and it had no search of its own for other sites or paths.", "RPBE": "Converged in the same way at its own lattice constant (+1.0%), with a cutoff of 420 eV. Its points began at r²SCAN+rVV10's, and it had no search of its own for other sites or paths.", "search": "The learned potential PET-OMat-S v1.0.0, corrected to this case's 11 r²SCAN+rVV10 points, proposed the structures. From 6 unlike places it found 1 site and traced 2 paths between sites, and 2 exchanges with one surface atom, of which DFT followed the lowest if it came within about 0.6 eV of the hops. Every energy here is DFT's, but which sites a saddle joins, and the stability of each point in other directions, rest on that corrected potential. An exchange that DFT didn't follow can still end far below the adatom's lowest site.", "left_out": "The energies have no zero-point or thermal part, and no spin–orbit coupling. The cell is neutral, and the surface has no defects but those named."}, "known_errors": ["No measurement on a strained, capped, alloyed or partly covered metal was compared. Against 87 measured barriers on flat faces, mostly of metals, r²SCAN+rVV10's median error is 26% (0.08 eV), more often too high than too low, which misses our mark of 20%. Between cases that share an adatom or a substrate and differ by over 0.1 eV, it has the right order in 169 of 186 pairs, with a mean error of 47% of the mean difference. The measurements have errors too, and those of different laboratories sometimes differ severalfold. On the 67 that all three have, the median errors are 25% in r²SCAN+rVV10, 26% in PBEsol and 19% in RPBE.", "Against 26 measured adsorption energies of metal atoms, nearly all on metals, r²SCAN+rVV10's median error is 26% (0.53 eV; always guessing the measured median gives 15%), and it binds too strongly in 21. That misses our mark of 10%.", "A harder search from other starts, begun on another potential, was made for 24 random cases of this sort. It changed none of 31 barriers by over 0.03 eV, and 2 more had a value in only one of the searches. Rearranged structures are only met by chance, and it met one over 0.1 eV below the usual search's lowest in 1 of those cases. In one its lowest site was 1.6 eV (20%) higher.", "In 15 random cases on flat metals, two more layers with a finer k-mesh and more vacuum changed barriers by a mean of 0.01 eV (2% of their mean size) and at most 0.03 eV, and adsorption energies by a mean of 0.04 eV (1% or less of their mean size) and at most 0.14 eV. In 1 case the larger cell gave no barrier. In one more the two cells' lowest sites were unlike structures, 2.8 eV apart.", "In 11 random cases on flat metals, a wider cell changed barriers by a mean of 0.01 eV (3% of their mean size) and at most 0.07 eV, and adsorption energies by a mean of 0.04 eV (1% of their mean size) and at most 0.11 eV. In one more the two cells' lowest sites were unlike structures, 1.1 eV apart."], "meanings": "An adsorption energy is from the clean slab and the free atom, and is negative where the atom binds. A barrier for hopping is the highest saddle on the lowest route that was found from the adatom's lowest site to a copy of it, less that site's energy. A structure counts as rearranged, and not as a site, if an atom of the slab has left its place, or if the adatom lies over 2 Å below where it would touch the slab from above (by covalent radii).", "energies_eV": {"barrier for hopping, in the easiest direction": {"r²SCAN+rVV10": 0.364, "PBEsol": 0.559, "RPBE": 0.453}, "adsorption energy": {"r²SCAN+rVV10": -4.2, "PBEsol": -5.234, "RPBE": -3.944}}, "agreement_between_methods": ["The barrier for hopping spans 0.195 eV among these 3 methods, or 43% of their mean size.", "The adsorption energy spans 1.290 eV among these 3 methods, or 29% of their mean size.", "They agree on the sign of each energy that more than one of them gives."], "rates_per_second": {"about": "At 25, 100, 250 and 400 °C, for crossing one copy of that saddle from the site that its barrier counts from, by transition-state theory with no tunnelling or recrossing. Every method takes r²SCAN+rVV10's prefactors, which treat the adatom alone, on a held slab, as a quantum harmonic oscillator. The prefactors haven't been checked against measurements, and an error of 0.1 eV in a barrier changes a rate 49-fold at 25 °C and 5.6-fold at 400 °C.", "hopping, in the easiest direction": {"prefactor": "2.7e12, 2.6e12, 2.6e12, 2.6e12 (from vibrations of 2.0, 4.1 and 5.9 THz at the site, and 3.5 and 5.4 THz across the saddle)", "r²SCAN+rVV10": "1.9e6, 3.2e7, 8.2e8, 4.9e9", "PBEsol": "9.5e2, 7.5e4, 1.1e7, 1.7e8", "RPBE": "5.9e4, 2.0e6, 1.1e8, 1.1e9", "fastest_over_slowest": "2.0e3, 4.3e2, 76, 29"}}, "routes_in_r²SCAN+rVV10": {"barrier for hopping, in the easiest direction": "Routes of this height span the whole plane. On the corrected potential one of them has 1 move, of 2.6 Å, and advances by (2.6, 0.0) Å."}, "sites_and_saddles_in_r²SCAN+rVV10": {"lowest site": {"place": "a long bridge (the lattice's own site)", "nearest_neighbours_A": "2 Mo at 2.39, 2 Mo at 2.76", "height_over_the_clean_slab's_outermost_atom_A": 1.82, "most_displaced_atom_of_the_slab": "Mo, by 0.07 Å", "adatom's_Bader_charge_e": -0.23, "adatom's_Hirshfeld_moment_muB": 1.97, "cell's_moment_muB": 1.67, "change_in_the_work_function_eV": -0.31, "atoms_around_the_adatom_A": "Co 0.00 0.00 0.00; Mo -0.90 -1.27 -1.82; Mo 0.90 1.27 -1.82; Mo 1.74 -1.23 -1.75; Mo -1.74 1.23 -1.76; Mo 0.00 0.00 -4.02; Mo 3.53 1.24 -1.82; Mo -3.53 -1.24 -1.82; Mo 0.01 -3.74 -1.82; Mo -0.01 3.74 -1.82"}, "saddle of the hop": {"energy_over_the_lowest_site_eV": 0.364, "place": "a short bridge", "nearest_neighbours_A": "2 Mo at 2.41", "height_over_the_clean_slab's_outermost_atom_A": 1.97, "most_displaced_atom_of_the_slab": "Mo, by 0.06 Å", "adatom's_Bader_charge_e": -0.11, "adatom's_Hirshfeld_moment_muB": 2.04, "cell's_moment_muB": 2.03, "change_in_the_work_function_eV": -0.39, "adatom's_rough_share_of_the_motion_along_the_path": 0.99, "atoms_around_the_adatom_A": "Co 0.00 0.00 0.00; Mo 0.47 -1.29 -1.99; Mo -0.46 1.29 -1.98; Mo -2.17 -1.22 -1.92; Mo 2.18 1.23 -1.92; Mo -3.08 1.26 -1.94; Mo 3.10 -1.25 -1.94"}}, "clean_surface": {"work_function_eV": {"r²SCAN+rVV10": 4.89, "PBEsol": 4.84, "RPBE": 4.56}, "top_layer's_d_band_centre_from_the_Fermi_level_eV": {"r²SCAN+rVV10": {"Mo": -0.26}}}, "free_atom": {"moment_muB": {"r²SCAN+rVV10": 3.0, "PBEsol": 3.0, "RPBE": 3.0}}, "notes_on_the_results": {"doubts": ["The methods give the adatom unlike spins at its lowest site, with 2.0 μB in r²SCAN+rVV10, 0.0 μB in PBEsol and 1.2 μB in RPBE."]}, "run_times": ["r²SCAN+rVV10 relaxation of a bulk metal in the DFT code (1 atoms): 9 s on 8 vCPUs (AMD EPYC).", "r²SCAN+rVV10 relaxation of a clean slab (64 atoms): 352 s on 16 vCPUs (AMD EPYC).", "search for sites and paths on the learned potential PET-OMat-S v1.0.0 (65 atoms): 128 s on 8 vCPUs (AMD EPYC).", "r²SCAN+rVV10 single points that steer the search in the DFT code, 2 runs (65 atoms): 334 to 784 s each on 16 vCPUs (AMD EPYC, Intel Xeon).", "search for sites and paths on the learned potential PET-OMat-S v1.0.0, corrected to the DFT points so far, 2 runs (65 atoms): 149 to 181 s each on 8 vCPUs (AMD EPYC).", "r²SCAN+rVV10 points that settle a minimum, and its search for lower states, in the DFT code (65 atoms): 539 s on 16 vCPUs (AMD EPYC).", "r²SCAN+rVV10 points that settle a saddle, and its search for lower states, in the DFT code (65 atoms): 790 s on 16 vCPUs (AMD EPYC).", "r²SCAN+rVV10 single point of a clean slab, with the search for lower states, in the DFT code (64 atoms): 581 s on 16 vCPUs (AMD EPYC).", "r²SCAN+rVV10 states of a free atom in the DFT code (1 atoms): 152 s on 8 vCPUs (AMD EPYC).", "r²SCAN+rVV10 single points for the adatom's vibrations in the DFT code, 2 runs (65 atoms): 664 to 1,578 s each on 16 vCPUs (AMD EPYC, AMD EPYC 9755).", "PBEsol relaxation of a bulk metal in the DFT code (1 atoms): 7 s on 8 vCPUs (AMD EPYC).", "PBEsol relaxation of a clean slab, 2 runs (64 atoms): 20 to 343 s each on 16 vCPUs (AMD EPYC).", "PBEsol single point of a clean slab, with the search for lower states, in the DFT code (64 atoms): 270 s on 16 vCPUs (AMD EPYC).", "PBEsol states of a free atom in the DFT code (1 atoms): 26 s on 8 vCPUs (AMD EPYC).", "PBEsol points that settle a minimum, and its search for lower states, in the DFT code (65 atoms): 862 s on 16 vCPUs (Intel Xeon).", "PBEsol points that settle a saddle, and its search for lower states, in the DFT code (65 atoms): 549 s on 16 vCPUs (Intel Xeon).", "RPBE relaxation of a bulk metal in the DFT code (1 atoms): 7 s on 8 vCPUs (AMD EPYC).", "RPBE relaxation of a clean slab, 2 runs (64 atoms): 24 to 250 s each on 16 vCPUs (AMD EPYC).", "RPBE single point of a clean slab, with the search for lower states, in the DFT code (64 atoms): 292 s on 16 vCPUs (AMD EPYC).", "RPBE states of a free atom in the DFT code (1 atoms): 30 s on 8 vCPUs (AMD EPYC).", "RPBE points that settle a minimum, and its search for lower states, in the DFT code (65 atoms): 401 s on 16 vCPUs (Intel Xeon).", "RPBE points that settle a saddle, and its search for lower states, in the DFT code (65 atoms): 415 s on 16 vCPUs (Intel Xeon)."]}